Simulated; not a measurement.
{"formula": "LiBaLaS3", "space_group": "Pnma", "property": "relaxed structure and formation energy", "method": {"name": "r²SCAN+rVV10", "program": "dft"}, "notes": ["A learned potential took the relaxation's first steps, and DFT finished it. No distortion of lower symmetry was looked for, except any that an order of spins or orbitals brings, so the crystal may be unstable against one.", "The hull is built from a list of measured and predicted phases of these elements, in the same method. Most of those were relaxed by a learned potential and then loosely by DFT, which in a few left the potential's cell as it was.", "A label such as S1 counts that element's sites, in the structure's order.", "The gap in r²SCAN+rVV10 is typically 20 to 30% too narrow, by our tests."], "caution": "Some of these results are doubtful; see the notes after them.", "values": {"formation_energy_eV_per_atom": -2.3, "energy_above_hull_meV_per_atom": 0, "cohesive_energy_eV_per_atom": 5.18, "band_gap_eV": 2.16, "gap_is_direct": true, "least_direct_gap_eV": 2.16, "density_g_per_cm3": 4.38, "volume_Å3_per_atom": 23.97, "magnetic_order": "none", "dimensions_of_bonding": 3, "is_polar": false, "nearest_neighbours_Å": {"Li–S": 2.38, "La–S": 2.94, "Ba–S": 3.14}, "neighbours": {"Li": "4 S (3 at 2.38 and 1 at 2.40 Å) [LiS₄ tetrahedron, angles 102 to 130°]", "Ba": "8 S at 3.14 to 3.63 Å and 3 Li (2 at 3.40 and 1 at 3.42 Å)", "La": "7 S at 2.94 to 3.02 Å", "S1": "1 Li at 2.40 Å, 2 La at 2.96 Å and 3 Ba (1 at 3.14 and 2 at 3.22 Å)", "S2": "2 Li at 2.38 Å (130° apart), 2 La at 3.01 and 3.02 Å and 3 Ba (2 at 3.24 and 1 at 3.63 Å)", "S3": "1 Li at 2.38 Å, 3 La (2 at 2.94 and 1 at 2.98 Å) and 2 Ba at 3.27 Å"}, "shortest_distances_of_other_pairs_Å": {"Li–La": 3.67}, "lowest_mixture_of_other_formulas": [{"formula": "BaLa2S4", "space_group": "Pnma", "share_of_atoms": 0.583, "formation_energy_eV_per_atom": -2.527, "structure_is_by_analogy": true}, {"formula": "Li2S", "space_group": "Fm-3m", "share_of_atoms": 0.25, "formation_energy_eV_per_atom": -1.511, "structure_is_from": "the Materials Project"}, {"formula": "BaS", "space_group": "Fm-3m", "share_of_atoms": 0.167, "formation_energy_eV_per_atom": -2.448, "structure_is_from": "the Materials Project"}], "energy_above_that_mixture_meV_per_atom": -40}, "structure": {"cell": {"a": 11.392, "b": 4.325, "c": 11.675}, "sites": [["Li", "4c", 0.2505, 0.25, 0.2098], ["Ba", "4c", 0.3181, 0.25, 0.495], ["La", "4c", -0.0089, 0.25, 0.6788], ["S", "4c", 0.0485, 0.25, 0.1525], ["S", "4c", 0.2287, 0.25, 0.7935], ["S", "4c", 0.3883, 0.25, 0.0561]], "relaxed_in": "r²SCAN+rVV10", "before_relaxation": {"source": "a calculated one from the Open Quantum Materials Database", "space_group": "Pnma", "cell": {"a": 10.963, "b": 4.239, "c": 13.447}, "sites": [["Li", "4c", 0.2326, 0.25, 0.2242], ["Ba", "4c", 0.2855, 0.25, 0.4972], ["La", "4c", 0.0161, 0.25, 0.7326], ["S", "4c", 0.0473, 0.25, 0.1267], ["S", "4c", 0.2596, 0.25, 0.8199], ["S", "4c", 0.3984, 0.25, 0.1085]]}}, "notes_on_the_results": {"notes": ["The crystal's relaxation moved far from the starting structure.", "Through its 4 S, Li shares faces with 2 Ba, edges with 1 Ba and 4 La, and corners with 2 Li (Li–S–Li 130°), 3 Ba and 1 La. Through its 8 S, Ba shares faces with 2 Li, 2 Ba and 2 La, edges with 1 Li, 2 Ba and 4 La, and corners with 3 Li, 4 Ba and 4 La. Through its 7 S, La shares faces with 2 Ba, edges with 4 Li, 4 Ba and 4 La, and corners with 1 Li, 4 Ba and 2 La.", "The formation energy is relative to bcc Li, bcc Ba, double hcp La and orthorhombic S₈.", "Learned potentials relaxed some other structures of this formula and put them higher, and DFT didn't calculate them, so one may still be lower.", "The relaxed crystal is itself among the listed phases, one built by analogy with a form of BaLaCuS₃.", "No moments survive from a start with parallel spins.", "The band gap is direct, at Γ."], "on_the_method": {"known_error": "On compounds with a large volume per atom in our tests, it missed measured formation enthalpies by 0.06 eV per atom and volumes by 1.7% on average. Its competing phases and elements may have used any of our builds. Put on one zero, their energies agreed within 0.13 meV per atom in nine of ten, but about one magnetic run in fifty ended in another state."}}, "run_times": {"relaxation_and_ground_state": ["The learned potential PET-MAD, first guess at the structure, which DFT may not use (24 atoms): 26 s on 4 vCPUs (Intel Xeon).", "r²SCAN+rVV10 single point, 2 runs (24 atoms): 17 s (20 k-points, spin-polarised) and 21 s (84 k-points) on 16 vCPUs (Intel Xeon).", "r²SCAN+rVV10 relaxation, 2 runs (24 atoms, 20 k-points): 9 s (2 steps) and 21 s (9 steps) on 16 vCPUs (Intel Xeon).", "r²SCAN+rVV10 single point with band energies (24 atoms, 20 k-points, bands at 54 k-points): 24 s on 16 vCPUs (Intel Xeon).", "r²SCAN+rVV10 single point with band energies (24 atoms, 20 k-points, bands at 4 k-points): 28 s on 4 vCPUs (Intel Xeon).", "Together these used 28 vCPU-minutes."]}}